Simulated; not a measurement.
{"formula": "La6Ru3Bi", "space_group": "P2_1/m", "property": "relaxed structure and formation energy", "method": {"name": "r²SCAN", "program": "dft", "known_error": "On alloys and other crystals with few anions or none in our tests, it missed measured formation enthalpies by 0.05 eV per atom and volumes by 1.5% on average. Its competing phases and elements may have used any of our builds. Put on one zero, their energies agreed within 0.13 meV per atom in nine of ten, but about one magnetic run in fifty ended in another state."}, "notes": ["DFT took every step of the relaxation. No distortion of lower symmetry was looked for, except any that an order of spins or orbitals brings, so the crystal may be unstable against one.", "The values with spin–orbit coupling rest on a further run, with no atom moved. All the others leave it out.", "The hull is built from a list of measured and predicted phases of these elements, in the same method. Most of those were relaxed by a learned potential and then loosely by DFT, which in a few left the potential's cell as it was.", "In our tests the cohesive energies of 22 transition metals missed by 0.4 eV per atom on average, and a compound carries its elements' errors in proportion.", "Without spin–orbit coupling, which lowers free atoms of Tl, Pb, Bi and Po, the cohesive energy is too high.", "The states at the Fermi level are averaged over about 0.1 eV.", "A label such as La1 counts that element's sites, in the structure's order.", "The formation energy is relative to double hcp La, hcp Ru and rhombohedral Bi.", "Our list of phases has no other structure of this formula, so none was compared."], "structure": {"cell": {"a": 12.002, "b": 4.436, "c": 11.888, "beta": 107.73}, "sites": [["La", "2e", 0.034, 0.25, 0.3956], ["La", "2e", 0.1057, 0.25, 0.9434], ["La", "2e", 0.3607, 0.25, 0.5585], ["La", "2e", 0.5701, 0.25, 0.9125], ["La", "2e", 0.7321, 0.25, 0.2306], ["La", "2e", 0.7977, 0.25, 0.7272], ["Ru", "2e", 0.0089, 0.25, 0.1706], ["Ru", "2e", 0.348, 0.25, 0.8811], ["Ru", "2e", 0.813, 0.25, 0.5036], ["Bi", "2e", 0.4274, 0.25, 0.3042]], "relaxed_in": "r²SCAN", "before_relaxation": {"source": "a calculated one from the Alexandria database", "space_group": "P2_1/m", "cell": {"a": 11.93, "b": 4.383, "c": 12.12, "beta": 107.74}, "sites": [["La", "2e", 0.035, 0.25, 0.3968], ["La", "2e", 0.1093, 0.25, 0.9492], ["La", "2e", 0.3583, 0.25, 0.5501], ["La", "2e", 0.573, 0.25, 0.9145], ["La", "2e", 0.7306, 0.25, 0.2335], ["La", "2e", 0.7984, 0.25, 0.7369], ["Ru", "2e", 0.022, 0.25, 0.17], ["Ru", "2e", 0.3438, 0.25, 0.8938], ["Ru", "2e", 0.8141, 0.25, 0.4966], ["Bi", "2e", 0.4343, 0.25, 0.3034]]}}, "values": {"formation_energy_eV_per_atom": -0.454, "energy_above_hull_meV_per_atom": 66, "cohesive_energy_eV_per_atom": 4.93, "band_gap_eV": 0.0, "states_at_fermi_level_per_eV_per_atom": 0.54, "unenhanced_sommerfeld_coefficient_mJ_per_K2_per_mol_of_atoms": 1.28, "density_g_per_cm3": 7.41, "volume_Å3_per_atom": 30.15, "magnetic_order": "none", "formation_energy_with_spin_orbit_eV_per_atom": -0.448, "band_gap_with_spin_orbit_eV": 0.0, "states_at_fermi_level_with_spin_orbit_per_eV_per_atom": 0.55, "dimensions_of_bonding": 3, "is_polar": false, "nearest_neighbours_Å": {"La–Ru": 2.58, "La–Bi": 3.35}, "neighbours": {"La1": "4 Ru (1 at 2.60, 2 at 2.90 and 1 at 3.28 Å) and 6 La (1 at 3.56, 4 at 3.60 and 1 at 3.81 Å)", "La2": "4 Ru (2 at 2.74, 1 at 3.21 and 1 at 3.25 Å, the nearest two 108° apart) and 5 La (1 at 3.81, 2 at 3.91 and 2 at 3.93 Å)", "La3": "2 Ru at 2.98 Å (96° apart), 3 Bi (1 at 3.35 and 2 at 3.39 Å) and 5 La (2 at 3.76, 1 at 3.81 and 2 at 4.02 Å) [1 more Ru at 3.88 Å]", "La4": "3 Ru (1 at 2.58 and 2 at 3.23 Å), 2 Bi at 3.41 Å and 4 La (1 at 3.69, 2 at 3.77 and 1 at 4.00 Å)", "La5": "4 Ru (2 at 2.61, 1 at 3.09 and 1 at 3.60 Å, the nearest two 116° apart), 6 La at 3.56 to 3.93 Å and 1 Bi at 4.01 Å", "La6": "3 Ru (1 at 2.72 and 2 at 3.17 Å), 2 Bi at 3.43 Å and 6 La at 3.60 to 4.02 Å", "Ru1": "7 La (3 at 2.60 to 2.74 and 4 at 3.17 to 3.60 Å)", "Ru2": "6 La (3 at 2.58 to 2.61 and 3 at 3.21 to 3.23 Å) [octahedron, uneven bonds, angles 77 to 116°]", "Ru3": "7 La at 2.72 to 3.28 Å", "Bi": "8 La (7 at 3.35 to 3.43 and 1 at 4.01 Å)"}, "lowest_mixture_of_other_formulas": [{"formula": "La3RuBi", "space_group": "Pnma", "share_of_atoms": 0.5, "formation_energy_eV_per_atom": -0.752, "structure_is_by_analogy": true}, {"formula": "La2Ru", "space_group": "Pnma", "share_of_atoms": 0.3, "formation_energy_eV_per_atom": -0.319, "structure_is_from": "OQMD"}, {"formula": "LaRu", "space_group": "P6_3/mmc", "share_of_atoms": 0.2, "formation_energy_eV_per_atom": -0.244, "structure_is_from": "OQMD"}], "energy_above_that_mixture_meV_per_atom": 66, "lower_form_from_a_second_start": {"space_group": "P2_1/m", "cell": {"a": 12.628, "b": 4.399, "c": 11.978, "beta": 116.12}, "sites": [["La", "2e", 0.0473, 0.25, 0.3882], ["La", "2e", 0.1371, 0.25, 0.9437], ["La", "2e", 0.3709, 0.25, 0.5382], ["La", "2e", 0.5736, 0.25, 0.9283], ["La", "2e", 0.7145, 0.25, 0.2687], ["La", "2e", 0.8187, 0.25, 0.778], ["Ru", "2e", 0.0019, 0.25, 0.0958], ["Ru", "2e", 0.3453, 0.25, 0.861], ["Ru", "2e", 0.8161, 0.25, 0.5211], ["Bi", "2e", 0.415, 0.25, 0.2827]]}}, "notes_on_the_results": {"notes": ["Started from a learned potential's guess instead, DFT relaxes the crystal into another form, with space group P2_1/m and 29.87 Å³ per atom, which is 4 meV per atom lower.", "Neighbours in that form: La1 has 3 Ru (2 at 2.71 and 1 at 3.29 Å, the nearest two 109° apart) and 6 La at 3.67 to 4.03 Å [1 more Ru at 3.89 Å]. La2 has 4 Ru (2 at 2.72, 1 at 3.00 and 1 at 3.19 Å), 5 La (1 at 3.62, 2 at 3.82 and 2 at 3.95 Å) and 1 Bi at 4.03 Å. La3 has 2 Ru at 3.07 Å, 3 Bi (1 at 3.34 and 2 at 3.41 Å) and 3 La (1 at 3.67 and 2 at 3.68 Å). La4 has 3 Ru (1 at 2.63 and 2 at 3.16 Å), 2 Bi at 3.40 Å and 7 La at 3.66 to 4.01 Å. La5 has 3 Ru (2 at 2.61 and 1 at 2.72 Å), 4 La (1 at 3.66, 2 at 3.68 and 1 at 3.80 Å) and 1 Bi at 3.86 Å. La6 has 4 Ru (2 at 3.04, 1 at 3.06 and 1 at 3.48 Å), 2 Bi at 3.49 Å and 5 La (1 at 3.62, 2 at 3.82 and 2 at 3.83 Å). Ru1 has 7 La at 2.72 to 3.48 Å and 2 Ru at 3.16 Å. Ru2 and Ru3 have 6 La (3 at 2.61 to 2.72 and 3 at 3.06 to 3.19 Å) [octahedron, uneven bonds, angles 77 to 115°]. Bi has 9 La at 3.34 to 4.03 Å.", "The other values and the later notes are of the crystal, and not of that form.", "No lower state came from starting with parallel spins."]}, "run_times": {"relaxation_and_ground_state": ["The learned potential PET-MAD, first guess at the structure, which DFT may not use (20 atoms): 19 s on 4 vCPUs (AMD EPYC).", "r²SCAN single point, 2 runs (20 atoms, 18 k-points, spin-polarised): 99 s to 2.2 min each on 4 vCPUs (Intel Xeon).", "r²SCAN single point, 16 runs (20 atoms): from 19 s (60 k-points, light settings) to 75 s (60 k-points, spin-polarised, light settings) on 16 vCPUs (Intel Xeon), summing to 11 min.", "r²SCAN relaxation, 4 runs (20 atoms): from 35 s (70 k-points, 6 steps) to 2.2 min (81 k-points, 11 steps) on 16 vCPUs (Intel Xeon), summing to 4.2 min.", "r²SCAN single point with band energies (20 atoms, 84 k-points, bands at 140 k-points): 2.5 min on 16 vCPUs (Intel Xeon).", "r²SCAN single point with density of states (20 atoms, 36 k-points, 288-point k-mesh for the density of states): 85 s on 16 vCPUs (Intel Xeon).", "r²SCAN+SOC single point with density of states (20 atoms, 36 k-points, 288-point k-mesh for the density of states): 4.0 min on 16 vCPUs (Intel Xeon).", "Together these used 6.4 vCPU-hours."]}}